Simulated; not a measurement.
{"material": "amorphous SiO₂/largely crystalline HfO₂ with an oxide layer of 75% Gd and 25% Li", "family": "dipole layers between amorphous silica and largely crystalline hafnia", "design": {"dopant": "Gd", "codopant": "Li", "share": 25}, "added_cations_1e14_per_cm2": {"Gd": 5.44, "Li": 1.81}, "method": "Learned potentials made this structure. NEP89 quenched the two films, and PET-MAD relaxed them, and then, with every mass set to 25 u, melted the middle of the stack at 5000 K, held it at 3200 K for 4.5 ps, cooled it to 1400 K in 9 ps and then to 100 K, and relaxed it. r²SCAN in VASP at 420 eV (PAW, Γ point, dipole correction) then relaxed it for up to 12 steps, towards 0.12 eV/Å. Atoms tagged 0 stayed where the potentials put them, and those tagged 2 moved as one body. A threshold shift is the vacuum step of a blank, which is the same stack with a layer of HfO₂, less this stack's. The learned potential is poor for open 4f shells, so it melted Y in place of Gd, and only the DFT relaxation tells the two apart. There Gd is trivalent, with its 4f electrons held in the core, so their levels are left out of the gap. Our DFT code has no PAW file of Eu, Gd or Yb with 4f in the core, so VASP calculated these cells. The undoped ones are our DFT code's.", "check_against_measurements": "This method missed its check: for six elements, differences between mean shifts were 0.32 V off, where 0.25 was allowed and predicting no change gives 0.44. That supports a large change's direction, and not its size. The other quantities are unchecked. Measured with Gd alone, in other stacks: about −0.35 V from a cap of unknown dose, though +0.11 V without the gate's silicon overlayer (Caraveo-Frescas et al., Applied Physics Letters, 2012). No measured shift was compared for Li.", "limits": "There is no silicon channel, gate metal or fixed charge, and the layer was put at the interface by hand. The potentials have no explicit long-range electrostatics. PET-MAD's energies favour large dipoles more than r²SCAN's do, so it probably exaggerates differences between layers. The slab's free faces can set its gap. The melt's height is fixed by an assumed volume for each oxide, which the added thickness mostly repeats.", "note": "This is one small glass. Its step scatters from glass to glass by 0.6 to 1.2 V, depending on the layer, so only the mean of many is a prediction. A state's shares are of its weight inside VASP's PAW spheres, and another division would give other shares.", "zero_of_the_shifts": "The blank only adds HfO₂ to HfO₂, which should shift nothing, yet its vacuum step lies 0.26 ± 0.05 V from that of the stack with no layer, for an unknown cause. So the zero of these shifts is unsure by about that much, and those from the blank were mostly more negative than the measured ones.", "threshold_shift_of_all_cells_V": {"mean": -0.629, "standard_error": 0.085, "cells": 126, "mean_from_the_stack_with_no_layer": -0.366}, "r2SCAN": {"vacuum_step_hafnia_less_silica_eV": -0.879, "slab_gap_eV": 4.284, "highest_filled_state_shares": {"Si": 0.0, "O": 0.93, "Hf": 0.05, "Li": 0.0, "Gd": 0.02}, "lowest_empty_state_shares": {"Si": 0.0, "O": 0.17, "Hf": 0.77, "Li": 0.0, "Gd": 0.06}, "threshold_shift_V": -0.629, "largest_force_left_eV_per_angstrom": 0.072, "dopants": {"Gd": {"effective_coordination_number": 5.48, "oxygen_bond_angstrom": 2.301, "share_of_its_oxygens_on_Si": 0.35, "share_of_its_oxygens_on_Hf": 0.69}, "Li": {"effective_coordination_number": 2.5, "oxygen_bond_angstrom": 1.971, "share_of_its_oxygens_on_Si": 1.0, "share_of_its_oxygens_on_Hf": 0.0}}, "Si_O_Si_bridges": 42, "oxygens_on_one_Si": 12, "O_O_bonds": 0}, "structure_from_the_learned_potentials": {"cell_angstrom": [10.5, 10.5, 29.0], "elements": "Si O O O O O O Si O Si O O Si O Si Si O O O O O O O Si O Si Si Si O Si O O Si O Si O O O Si Si O O O O O O Si Si O O O O O O Si Si O O O O O Si Si O O O O Si O Si O Si O Hf Hf O Hf Hf Hf O O Hf Hf O O Hf Hf O Hf O O O O O O O Hf O Hf Hf O O O Hf O O O O O O Hf O O Hf O O O Hf O O O Hf O O O Hf O Hf O O O O O O O Hf Hf O Hf Hf O O O O O Li O Gd O Gd Gd O Gd O O O Gd Gd O O O Li", "tags": "000101010101000101100110101010011100000101101001111000110010110010111110122221212221221211212122211112212211221111111222222112211121212112212111111111111111111111", "positions_angstrom": [[4.192, 7.309, 6.419], [10.113, 2.678, 7.095], [5.676, 0.878, 5.297], [9.223, 8.891, 13.326], [7.445, 2.252, 6.802], [7.459, 7.964, 15.146], [2.158, 2.069, 6.573], [6.668, 0.388, 12.403], [2.629, 6.923, 6.191], [0.797, 0.574, 11.519], [1.363, 6.406, 8.519], [2.376, 7.954, 10.364], [7.486, 5.762, 8.753], [6.693, 7.176, 8.64], [5.198, 10.013, 6.116], [8.68, 0.257, 9.923], [8.448, 8.192, 6.552], [7.68, 5.404, 10.337], [9.89, 5.489, 11.895], [10.499, 6.681, 6.151], [5.989, 3.708, 5.429], [3.565, 2.672, 10.744], [1.446, 6.289, 13.404], [3.377, 1.341, 7.369], [2.014, 7.626, 17.797], [1.363, 6.176, 6.891], [2.8, 7.07, 13.889], [5.959, 2.256, 6.179], [6.676, 9.418, 13.095], [1.162, 3.162, 7.255], [6.44, 9.789, 7.137], [7.768, 4.175, 12.665], [2.435, 6.457, 9.837], [10.142, 10.407, 10.522], [8.837, 1.728, 7.399], [5.156, 6.067, 6.059], [8.263, 9.516, 8.955], [6.666, 4.734, 7.799], [5.213, 7.354, 9.257], [0.944, 5.22, 12.313], [4.788, 8.552, 5.512], [5.327, 3.298, 12.481], [4.126, 6.078, 9.808], [4.737, 2.256, 7.279], [7.609, 0.486, 11.116], [1.644, 3.34, 8.81], [6.424, 5.077, 6.205], [6.678, 3.253, 13.425], [7.002, 1.61, 13.467], [5.065, 0.688, 12.0], [0.389, 0.533, 13.045], [8.926, 6.031, 8.069], [8.643, 1.626, 9.007], [3.774, 10.405, 6.785], [4.232, 2.13, 12.122], [8.267, 5.524, 11.883], [4.245, 7.67, 8.016], [7.83, 5.786, 5.704], [5.273, 8.459, 10.382], [1.404, 4.589, 6.568], [1.124, 3.764, 13.031], [2.284, 3.195, 14.048], [8.938, 6.659, 6.559], [8.978, 0.225, 6.787], [0.166, 7.755, 15.33], [2.813, 1.052, 8.866], [1.899, 5.363, 10.969], [2.248, 2.272, 9.868], [0.984, 2.046, 10.829], [7.798, 8.225, 13.575], [7.673, 6.851, 12.642], [8.029, 9.513, 7.345], [8.258, 1.453, 16.182], [9.488, 1.54, 23.277], [4.24, 9.373, 22.176], [0.741, 7.934, 23.7], [5.989, 1.538, 23.277], [0.269, 7.015, 17.063], [9.488, 6.789, 23.276], [4.11, 9.391, 20.074], [2.49, 8.257, 21.883], [7.738, 9.376, 22.179], [2.49, 6.786, 23.273], [4.303, 6.826, 19.201], [0.736, 5.494, 23.642], [0.739, 4.123, 22.174], [9.191, 5.522, 19.502], [7.734, 5.496, 23.649], [2.509, 0.286, 19.508], [1.02, 9.379, 20.073], [7.74, 2.688, 23.703], [3.32, 4.087, 17.68], [5.989, 3.009, 21.888], [3.961, 6.95, 12.776], [7.74, 7.937, 23.703], [4.238, 7.934, 23.702], [7.738, 4.126, 22.177], [6.118, 4.196, 17.881], [7.416, 7.524, 17.147], [4.735, 2.825, 18.515], [8.808, 5.756, 17.349], [2.489, 3.006, 21.882], [4.237, 2.685, 23.701], [2.89, 0.816, 16.186], [7.734, 0.247, 23.652], [9.477, 0.287, 21.692], [0.963, 5.221, 16.725], [6.325, 1.371, 18.328], [0.742, 2.685, 23.701], [2.485, 0.282, 21.691], [1.333, 3.772, 17.927], [10.397, 7.156, 19.355], [7.51, 6.866, 19.235], [5.843, 5.631, 19.481], [4.534, 4.14, 20.072], [4.187, 1.371, 19.768], [9.791, 0.401, 18.651], [0.74, 9.373, 22.175], [9.488, 8.261, 21.888], [5.984, 0.286, 21.691], [0.736, 0.244, 23.644], [4.239, 4.124, 22.174], [2.486, 5.532, 21.69], [7.656, 9.538, 20.08], [7.708, 4.342, 20.063], [5.989, 6.786, 23.276], [5.983, 5.535, 21.69], [5.865, 10.359, 19.536], [4.29, 10.058, 15.507], [0.613, 4.51, 19.689], [4.24, 0.243, 23.647], [2.312, 8.667, 13.702], [5.99, 8.259, 21.888], [0.875, 0.004, 15.836], [9.477, 5.536, 21.69], [9.523, 9.127, 19.409], [10.074, 1.163, 16.946], [9.489, 3.01, 21.888], [2.489, 1.537, 23.274], [0.47, 9.336, 14.206], [4.239, 5.492, 23.646], [4.509, 2.013, 16.548], [1.763, 1.676, 18.077], [3.131, 10.076, 17.778], [2.216, 10.384, 11.224], [4.194, 5.382, 11.772], [3.385, 6.816, 15.381], [4.513, 4.868, 15.954], [9.183, 8.539, 17.532], [7.924, 3.68, 16.745], [4.043, 8.141, 17.059], [6.155, 9.213, 17.696], [2.268, 7.078, 19.852], [9.929, 3.082, 17.45], [3.397, 4.327, 14.23], [5.706, 6.544, 16.921], [3.77, 8.955, 11.825], [6.19, 0.494, 16.243], [6.507, 3.785, 14.949], [1.798, 2.517, 15.441], [3.117, 1.944, 13.278], [1.96, 9.546, 9.536]]}, "structure_after_r2SCAN": {"cell_angstrom": [10.5, 10.5, 29.0], "elements": "Si O O O O O O Si O Si O O Si O Si Si O O O O O O O Si O Si Si Si O Si O O Si O Si O O O Si Si O O O O O O Si Si O O O O O O Si Si O O O O O Si Si O O O O Si O Si O Si O Hf Hf O Hf Hf Hf O O Hf Hf O O Hf Hf O Hf O O O O O O O Hf O Hf Hf O O O Hf O O O O O O Hf O O Hf O O O Hf O O O Hf O O O Hf O Hf O O O O O O O Hf Hf O Hf Hf O O O O O Li O Gd O Gd Gd O Gd O O O Gd Gd O O O Li", "tags": "000101010101000101100110101010011100000101101001111000110010110010111110122221212221221211212122211112212211221111111222222112211121212112212111111111111111111111", "positions_angstrom": [[4.192, 7.309, 6.419], [10.113, 2.678, 7.095], [5.676, 0.878, 5.297], [9.093, 8.963, 13.162], [7.445, 2.252, 6.802], [7.358, 8.008, 15.021], [2.158, 2.069, 6.573], [6.603, 0.368, 12.325], [2.629, 6.923, 6.191], [0.753, 0.588, 11.496], [1.363, 6.406, 8.519], [2.362, 7.959, 10.356], [7.486, 5.762, 8.753], [6.693, 7.176, 8.64], [5.198, 10.013, 6.116], [8.67, 0.257, 9.914], [8.448, 8.192, 6.552], [7.617, 5.358, 10.315], [9.828, 5.467, 11.778], [10.499, 6.681, 6.151], [5.989, 3.708, 5.429], [3.511, 2.703, 10.738], [1.314, 6.238, 13.335], [3.377, 1.341, 7.369], [1.824, 7.804, 17.582], [1.363, 6.176, 6.891], [2.659, 7.027, 13.802], [5.959, 2.256, 6.179], [6.543, 9.38, 12.969], [1.162, 3.162, 7.255], [6.44, 9.789, 7.137], [7.75, 4.124, 12.618], [2.44, 6.462, 9.829], [10.132, 10.386, 10.492], [8.837, 1.728, 7.399], [5.156, 6.067, 6.059], [8.263, 9.516, 8.955], [6.666, 4.734, 7.799], [5.213, 7.354, 9.257], [0.863, 5.183, 12.215], [4.788, 8.552, 5.512], [5.29, 3.279, 12.439], [4.122, 6.079, 9.797], [4.737, 2.256, 7.279], [7.586, 0.504, 11.084], [1.644, 3.34, 8.81], [6.424, 5.077, 6.205], [6.645, 3.213, 13.361], [6.93, 1.562, 13.426], [5.021, 0.706, 11.907], [0.311, 0.571, 13.01], [8.926, 6.031, 8.069], [8.643, 1.626, 9.007], [3.774, 10.405, 6.785], [4.183, 2.126, 12.089], [8.215, 5.487, 11.839], [4.245, 7.67, 8.016], [7.83, 5.786, 5.704], [5.274, 8.464, 10.376], [1.404, 4.589, 6.568], [1.004, 3.712, 12.906], [2.175, 3.194, 13.923], [8.938, 6.659, 6.559], [8.978, 0.225, 6.787], [-0.068, 7.747, 15.14], [2.813, 1.052, 8.866], [1.881, 5.348, 10.928], [2.219, 2.259, 9.858], [0.928, 2.044, 10.781], [7.71, 8.228, 13.457], [7.623, 6.813, 12.589], [8.029, 9.513, 7.345], [8.23, 1.439, 16.022], [9.346, 1.559, 23.04], [4.098, 9.392, 21.938], [0.599, 7.954, 23.463], [5.847, 1.557, 23.04], [0.112, 7.077, 16.898], [9.346, 6.808, 23.038], [3.978, 9.39, 19.841], [2.348, 8.276, 21.646], [7.596, 9.395, 21.942], [2.347, 6.805, 23.036], [4.146, 6.814, 18.935], [0.593, 5.513, 23.405], [0.597, 4.142, 21.937], [9.058, 5.562, 19.314], [7.592, 5.515, 23.412], [2.393, 0.294, 19.279], [0.889, 9.417, 19.85], [7.598, 2.708, 23.466], [3.18, 4.053, 17.508], [5.847, 3.028, 21.65], [3.863, 6.916, 12.735], [7.598, 7.957, 23.466], [4.096, 7.954, 23.464], [7.595, 4.145, 21.94], [5.926, 4.227, 17.728], [7.301, 7.548, 17.003], [4.592, 2.826, 18.339], [8.687, 5.799, 17.186], [2.347, 3.025, 21.645], [4.095, 2.704, 23.464], [2.824, 0.834, 15.944], [7.592, 0.266, 23.414], [9.335, 0.306, 21.455], [0.869, 5.302, 16.676], [6.197, 1.416, 18.125], [0.599, 2.704, 23.464], [2.342, 0.301, 21.454], [1.212, 3.789, 17.787], [10.242, 7.197, 19.146], [7.365, 6.874, 19.072], [5.696, 5.651, 19.271], [4.393, 4.163, 19.865], [4.048, 1.381, 19.583], [9.66, 0.445, 18.463], [0.597, 9.392, 21.938], [9.345, 8.28, 21.65], [5.842, 0.305, 21.454], [0.593, 0.263, 23.407], [4.097, 4.143, 21.937], [2.343, 5.551, 21.453], [7.51, 9.573, 19.857], [7.591, 4.34, 19.815], [5.847, 6.806, 23.039], [5.841, 5.554, 21.452], [5.725, 10.383, 19.308], [4.178, 10.101, 15.196], [0.482, 4.54, 19.53], [4.097, 0.263, 23.41], [2.154, 8.614, 13.613], [5.848, 8.279, 21.651], [0.82, -0.01, 15.691], [9.334, 5.555, 21.453], [9.388, 9.192, 19.222], [10.043, 1.194, 16.776], [9.346, 3.03, 21.65], [2.347, 1.556, 23.037], [0.346, 9.33, 14.094], [4.096, 5.512, 23.409], [4.406, 2.05, 16.337], [1.61, 1.679, 17.928], [3.15, 10.193, 17.552], [2.182, 10.412, 11.214], [4.06, 5.284, 11.81], [3.217, 6.768, 15.295], [4.418, 4.844, 15.803], [9.041, 8.587, 17.365], [7.8, 3.638, 16.709], [3.926, 8.157, 16.895], [6.045, 9.245, 17.505], [2.096, 7.106, 19.632], [9.863, 3.107, 17.271], [3.289, 4.338, 14.01], [5.627, 6.557, 16.741], [3.768, 8.974, 11.844], [6.116, 0.514, 16.003], [6.439, 3.745, 14.87], [1.671, 2.562, 15.331], [3.058, 1.913, 13.242], [1.847, 9.525, 9.568]]}, "run_times": ["melt and quench of 2 cells with the learned potential PET-MAD, 64 runs (162 atoms): 2,185 to 7,418 s each on 4 vCPUs (AMD EPYC, Intel Xeon).", "r²SCAN relaxation in VASP, 126 runs (162 atoms): 1,263 to 5,955 s each on 16 vCPUs (AMD EPYC, Intel Xeon).", "HSE06 single point in VASP, 4 runs (162 atoms): 1,555 to 2,656 s each on 16 vCPUs (AMD EPYC)."]}